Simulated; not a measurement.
{"formula": "SnGe4O9", "space_group": "C2", "property": "quasiparticle band gap", "method": {"name": "G₀W₀ from r²SCAN, without phonons or spin–orbit coupling, but for the values that name the coupling", "program": "dft", "known_error": "In our tests on 25 oxides such as SnO₂, CaO and LaAlO₃, G₀W₀ from r²SCAN missed 12 measured band gaps by 0.4 eV on average, either way, and lay 0.3 above 13 edges of absorption."}, "notes": ["For the gap with spin–orbit coupling, each band edge is moved as the coupling moves it in r²SCAN.", "Excitons absorb light below this gap: by some tens of meV in a covalent semiconductor, by up to several tenths of an eV in an oxide, and by 1 to 4 eV where molecular ions or separate groups, such as NO₂⁻ or VO₄³⁻, hold them.", "The DFT code gives the quasiparticle levels, and our own scripts extrapolate them in plane waves and k-points and interpolate them onto a denser mesh of k-points.", "Coordinates of k are in the reciprocal axes of the conventional cell."], "structure": {"cell": {"a": 7.385, "b": 11.504, "c": 4.645, "beta": 114.76}, "sites": [["Sn", "2a", 0, 0, 0], ["Ge", "2a", 0, 0.708, 0], ["Ge", "2b", 0, 0.5318, 0.5], ["Ge", "4c", 0.2198, 0.3108, 0.3185], ["O", "2a", 0, 0.2709, 0], ["O", "4c", 0.1059, 0.8385, 0.8445], ["O", "4c", 0.1307, 0.5981, 0.8642], ["O", "4c", 0.1983, 0.4434, 0.4966], ["O", "4c", 0.22, 0.7045, 0.3933]], "relaxed_in": "r²SCAN", "starting_structure": "a calculated one from the Open Quantum Materials Database"}, "values": {"band_gap_eV": 5.72, "gap_type": "indirect", "valence_top_at": "near k = (0.43, 0.01, 0.18)", "conduction_bottom_at": "near k = (0.25, 0, 0)", "least_direct_gap_eV": 5.83, "least_direct_gap_at": "zone-boundary point k = (0, 0, 0.5)", "numerical_error_eV": 0.08, "quasiparticle_weight_at_valence_top": 0.8, "quasiparticle_weight_at_conduction_bottom": 0.82, "gap_between_the_same_states_in_r²SCAN_eV": 3.84, "gap_between_the_same_states_with_bare_exchange_eV": 11.5, "band_gap_with_spin_orbit_eV": 5.68, "least_direct_gap_with_spin_orbit_eV": 5.8}, "ground_state": {"method": "r²SCAN", "program": "dft", "energy_above_hull_meV_per_atom": 73, "band_gap_eV": 3.84, "band_gap_with_spin_orbit_eV": 3.81, "magnetic_order": "none"}, "notes_on_the_results": {"notes": ["On 32 k-points, with the screening and the empty bands cut off at 100 eV, G₀W₀'s gap is an unconverged 5.69 eV. Extrapolating the mesh, from 16 and 32 points, changes that by −0.01 eV. Extrapolating the basis, by runs with harder PAW files and cutoffs of up to 260 eV on a coarser mesh, and by a remainder that is fitted to higher cutoffs in small cells, changes it by +0.04 eV. An edge lies between the mesh's points, where the correction is interpolated. The numerical error is about ±0.08 eV, mostly from interpolating between the mesh's k-points."]}, "run_times": {"this_property": ["G₀W₀@r²SCAN quasiparticle energies with their ground state, 4 runs (14 atoms): from 5 s (4 k-points, 469 bands, 100 eV screening cutoff) to 22 s (4 k-points, 928 bands, 165 eV screening cutoff) on 4 vCPUs (AMD EPYC), summing to 52 s.", "G₀W₀@r²SCAN quasiparticle energies with their ground state, 2 runs (14 atoms): 21 s (32 k-points, 469 bands, 100 eV screening cutoff) and 49 s (4 k-points, 1,772 bands, 260 eV screening cutoff) on 16 vCPUs (AMD EPYC).", "r²SCAN single point with band energies, 2 runs (14 atoms, 54 k-points): 14 s (bands at 12 k-points) and 19 s (bands at 4 k-points) on 4 vCPUs (Intel Xeon).", "r²SCAN+SOC single point with band energies (14 atoms, 54 k-points, with a search for the band edges over many further k-points): 71 s on 4 vCPUs (Intel Xeon 6975P-C).", "Together these used 29 vCPU-minutes."]}}